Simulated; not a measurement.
{"formula": "Ti5Ga2C3", "space_group": "R-3m", "property": "surface energy and work function", "of": {"face": "(0 0 0 1)", "terminations": ["Ga, with Ti at 2.21 Å and C at 3.28 Å beneath it as cut", "Ti, with C at 1.14 Å beneath it as cut"]}, "method": {"name": "r²SCAN on a slab", "program": "dft", "known_error": "In our r²SCAN tests, work functions were 0.2 eV too low on average and up to 0.7 (37 faces of 16 crystals), and five elements' mean surface energies within 21% of measurement; compounds' are untested."}, "notes": ["The surface stress is rough: in our test on one face of a metal, it went from 0.8 to 1.9 N/m with the mesh and the thickness.", "The cut breaks 36.7 Ti–Ga (2.82 Å) bonds per nm², for the two new faces together.", "The slab's two sides differ, so its energy and stress are their means, and any pair of numbers is in the order of the terminations.", "The slab is bare and stoichiometric. A learned potential (PET-OMat) chose its cut and starting positions, from which r²SCAN relaxed it, with its middle held. A reconstruction may have been missed, and no other thickness was tried."], "values": {"mean_surface_energy_J_per_m2": 2.29, "work_function_eV": [4.51, 4.74], "mean_tensile_surface_stress_averaged_over_directions_N_per_m": 1.8, "outer_atoms_move_out_from_slab_middle_A": [{"Ga": -0.05}, {"Ti": -0.02}]}, "structure": {"cell": {"a": 3.074, "c": 47.414}, "sites": [["Ti", "3a", 0, 0, 0], ["Ti", "6c", 0, 0, 0.1908], ["Ti", "6c", 0, 0, 0.2835], ["Ga", "6c", 0, 0, 0.0964], ["C", "3b", 0, 0, 0.5], ["C", "6c", 0, 0, 0.3606]], "relaxed_in": "r²SCAN", "starting_structure": "a calculated one, made by putting other elements into a structure from the Materials Project or the Crystallography Open Database and relaxing it with the learned potential PET-OMat", "slab": {"atoms": 10, "thickness_A": 15.8, "surface_cell": {"a": 3.07, "b": 3.07, "gamma": 120.0}}}, "ground_state": {"method": "r²SCAN", "program": "dft", "energy_above_hull_meV_per_atom": 0, "magnetic_order": "none"}, "notes_on_the_results": {"notes": ["Another cut of this face gives 2.22 J/m², as the mean of its two sides."]}, "run_times": {"this_property": ["The learned potential PET-OMat, first guess at the structure, which DFT may not use (10 atoms): 10 s on 4 vCPUs (Intel Xeon).", "The learned potential PET-OMat, screening and relaxations of candidate slabs, 3 runs (at most 112 atoms): from 61 s (1 face) to 5.5 min (14 faces) on 16 vCPUs, summing to 8.5 min.", "r²SCAN relaxation in a fixed cell, 4 runs (cell with vacuum): from 9 s (10 atoms, 144 k-points, 4 steps) to 1.8 min (40 atoms, 36 k-points, 5 steps) on 16 vCPUs (AMD EPYC), summing to 3.1 min.", "r²SCAN single point, 2 runs (10 atoms, 324 k-points, cell with vacuum): 16 to 17 s each on 4 vCPUs (AMD EPYC).", "r²SCAN single point, 3 runs: from 34 s (10 atoms, 1,800 k-points) to 97 s (40 atoms, 72 k-points, cell with vacuum) on 16 vCPUs (AMD EPYC), summing to 3.2 min.", "r²SCAN single point, 2 runs (10 atoms): 36 s (1,620 k-points) and 3.8 min (1,800 k-points) on 4 vCPUs (Intel Xeon).", "Together these used 4.3 vCPU-hours.", "These runs were for 4 cuts of its faces together."]}}